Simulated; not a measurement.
{"formula": "FeOCl", "space_group": "Pmmn", "property": "how the gap and the moments change with volume and pressure", "method": {"name": "a calculation under pressure, starting from the crystal as relaxed in r²SCAN", "program": "our DFT code", "run_in": "r²SCAN", "as_run": ["Our DFT code calculated the response to pressure, in r²SCAN."], "in_general": "The crystal is held at 2% less and more volume, or 1% if its gap is narrow, with its shape and atoms relaxed, in the ground state's own method and magnetic order. The gap is that method's own, and not a hybrid's. No slope counts where the two sides differ widely, as when another band edge or spin state takes over. Our DFT code or VASP gives each cell's forces, stress, moments and levels. Our DFT code relaxes the atoms, and our own scripts do so for VASP, whose stress they correct for its cutoff. They also choose the cells and take differences."}, "notes": ["These calculations were built for searches that have targets. A number that is said to meet or count for no target, or not to be judged, is one that we don't rely on."], "values": {"gap's_slope_with_the_logarithm_of_the_volume_in_eV": 0.49, "gap's_slope_with_pressure_in_meV_per_GPa": null, "least_direct_gap's_slope_with_the_logarithm_of_the_volume_in_eV": 0.47, "growth_of_the_moments_for_1%_more_volume_in_%": 0.04, "bulk_modulus_under_hydrostatic_pressure_in_GPa": null}, "structure": {"origin_choice": 2, "cell": {"a": 3.326, "b": 3.736, "c": 8.153}, "sites": [["Fe", "2a", 0.25, 0.25, 0.1122], ["O", "2b", 0.25, 0.75, 0.0462], ["Cl", "2b", 0.25, 0.75, 0.6806]], "relaxed_in": "r²SCAN", "starting_structure": "a measured one from the Crystallography Open Database"}, "notes_on_the_results": {"notes": ["Our DFT code calculated the response to pressure, in r²SCAN.", "Under pressure: with 2% less and more volume (steps of 0.02 in ln V), and the shape and atoms relaxed, in the same magnetic order, the pressure changes by +0.38 and −0.25 GPa, which is a bulk modulus of 15.9 GPa. Each 1% of volume changes a by 0.04%, b by 0.05% and c by 0.91%. Since layers, chains and molecules are too easily squeezed without dispersion forces, that modulus can't be trusted, and nor can a slope per GPa, so neither counts for a target.", "The r²SCAN gap changes by −10 meV when squeezed and by +9 meV when stretched, so dE/d ln V is 0.49 eV and dE/dP is −30.8 meV per GPa.", "The least direct gap changes by −10 meV when squeezed and by +9 meV when stretched, so its dE/d ln V is 0.47 eV and its dE/dP is −29.7 meV per GPa.", "The integral of the spin density's size, which is 1.43 μB per atom, changes by −0.08% when squeezed and by +0.07% when stretched, so d ln m/d ln V is 0.04."]}, "run_times": {"this_calculation": ["Our DFT code, r²SCAN relaxation in a fixed cell, 7 runs (12 atoms, 192 k-points, spin-polarised): from 22 s (1 step) to 55 s (6 steps) on 16 vCPUs, summing to 4.2 min.", "Our DFT code, r²SCAN single point with band energies, 3 runs (12 atoms, 192 k-points, bands at 62 k-points, spin-polarised): 12 to 20 s each on 16 vCPUs (AMD EPYC), summing to 48 s.", "Together these used 81 vCPU-minutes."]}}